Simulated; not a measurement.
{"formula": "AgGa", "space_group": "Pmmn", "property": "plasma frequency and Fermi velocity", "method": {"name": "r²SCAN", "program": "The DFT code and BoltzTraP2 26.3.1", "known_error": "In our tests on 28 metals, its plasma frequencies missed the measured ones by 13% in the median and were mostly too high, most of all in the magnets Fe and FeSn, at 1.7 and 2.6 times the measured."}, "notes": ["BoltzTraP2 interpolated the bands from 1243 irreducible k-points. The sums over the Fermi surface are at 300 K, without spin–orbit coupling. The plasma frequency is Drude's, unscreened. All electrons are taken to have one mean free path λ, which isn't calculated. Correlations that make electrons heavier are left out."], "caution": "The crystal's structure or ground state is in some doubt; see the notes after the results.", "values": {"plasma_frequency_eV": 7.24, "rms_fermi_velocity_1e5_m_per_s": 11.6, "resistivity_times_mean_free_path_1e-16_ohm_m2": 11.3, "lowest_plasma_frequency_eV": 6.75, "highest_plasma_frequency_eV": 7.71, "resistivity_times_mean_free_path_along_best_axis_1e-16_ohm_m2": 10.0, "resistivity_times_mean_free_path_along_worst_axis_1e-16_ohm_m2": 12.6}, "structure": {"origin_choice": 2, "cell": {"a": 2.918, "b": 4.851, "c": 4.792}, "sites": [["Ag", "2a", 0.25, 0.25, 0.1017], ["Ga", "2b", 0.25, 0.75, 0.4019]], "relaxed_in": "r²SCAN", "starting_structure": "a calculated one from the Alexandria database"}, "ground_state": {"method": "r²SCAN", "program": "dft", "energy_above_hull_meV_per_atom": 34, "magnetic_order": "none"}, "notes_on_the_results": {"notes": ["The plasma frequency is 7.71 eV along a, 7.22 along b and 6.75 along c, with a root mean square of 7.24. On their own k-mesh, these sums have 0.25 states per eV and atom at the Fermi level.", "The resistivity times λ is 10.0 × 10⁻¹⁶ Ω m² along a, 11.7 along b and 12.6 along c, with a harmonic mean of 11.3.", "The remaining notes are on the crystal's structure and ground state.", "Another structure of this formula, one built by analogy with a form of AuGa, in space group Pnma, lies 6 meV per atom below the crystal."]}, "run_times": {"this_property": ["r²SCAN single point with band energies, 4 runs (4 atoms, 648 k-points): from 15 s (bands at 320 k-points) to 36 s (bands at 488 k-points) on 4 vCPUs (Intel Xeon), summing to 94 s.", "r²SCAN single point with band energies (4 atoms, 648 k-points, bands at 1,243 k-points): 15 s on 16 vCPUs (Intel Xeon).", "BoltzTraP2, band interpolation and Boltzmann transport, 3 runs (4 atoms, 4 bands): from 6 s (189 irreducible k-points) to 12 s (1,243 irreducible k-points) on 4 vCPUs (AMD EPYC), summing to 24 s.", "Together these used 12 vCPU-minutes."]}}